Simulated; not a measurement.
{"formula": "La2RhPd3Ge4", "space_group": "P-4m2", "property": "relaxed structure and formation energy", "method": {"name": "r²SCAN", "program": "dft", "known_error": "On alloys and other crystals with few anions or none in our tests, it missed measured formation enthalpies by 0.05 eV per atom and volumes by 1.5% on average. Its competing phases and elements may have used any of our builds. Put on one zero, their energies agreed within 0.13 meV per atom in nine of ten, but about one magnetic run in fifty ended in another state."}, "notes": ["A learned potential took the relaxation's first steps, and DFT finished it. No distortion of lower symmetry was looked for, except any that an order of spins or orbitals brings, so the crystal may be unstable against one.", "The hull is built from a list of measured and predicted phases of these elements, in the same method. Most of those were relaxed by a learned potential and then loosely by DFT, which in a few left the potential's cell as it was.", "In our tests the cohesive energies of 22 transition metals missed by 0.4 eV per atom on average, and a compound carries its elements' errors in proportion.", "The states at the Fermi level are averaged over about 0.1 eV.", "A label such as Pd1 counts that element's sites, in the structure's order.", "The formation energy is relative to double hcp La, fcc Rh, fcc Pd (ferromagnetic in r²SCAN, unlike the real metal; the moments lower that metal by about 10 meV per Pd atom) and diamond Ge.", "Our list of phases has no other structure of this formula, so none was compared."], "structure": {"cell": {"a": 4.344, "c": 10.201}, "sites": [["La", "2g", 0, 0.5, 0.2538], ["Rh", "1a", 0, 0, 0], ["Pd", "1b", 0.5, 0.5, 0], ["Pd", "2g", 0, 0.5, 0.6284], ["Ge", "1c", 0.5, 0.5, 0.5], ["Ge", "1d", 0, 0, 0.5], ["Ge", "2g", 0, 0.5, 0.875]], "relaxed_in": "r²SCAN", "before_relaxation": {"source": "a calculated one from the Alexandria database", "space_group": "P-4m2", "cell": {"a": 4.362, "c": 10.287}, "sites": [["La", "2g", 0, 0.5, 0.2544], ["Rh", "1a", 0, 0, 0], ["Pd", "1b", 0.5, 0.5, 0], ["Pd", "2g", 0, 0.5, 0.6308], ["Ge", "1c", 0.5, 0.5, 0.5], ["Ge", "1d", 0, 0, 0.5], ["Ge", "2g", 0, 0.5, 0.8744]]}}, "values": {"formation_energy_eV_per_atom": -0.885, "energy_above_hull_meV_per_atom": 21, "cohesive_energy_eV_per_atom": 5.0, "band_gap_eV": 0.0, "states_at_fermi_level_per_eV_per_atom": 0.55, "unenhanced_sommerfeld_coefficient_mJ_per_K2_per_mol_of_atoms": 1.29, "density_g_per_cm3": 8.54, "volume_Å3_per_atom": 19.25, "magnetic_order": "none", "dimensions_of_bonding": 3, "is_polar": false, "nearest_neighbours_Å": {"Pd–Ge": 2.52, "Rh–Ge": 2.52, "La–Pd": 3.3}, "neighbours": {"La": "6 Pd (4 at 3.30 and 2 at 3.38 Å), 8 Ge (4 at 3.32 and 4 at 3.34 Å) and 2 Rh at 3.38 Å [1 more Ge at 3.86 Å]", "Rh": "4 Ge at 2.52 Å, 4 Pd at 3.07 Å and 4 La at 3.38 Å", "Pd1": "4 Ge at 2.52 Å, 4 Rh at 3.07 Å and 4 La at 3.38 Å", "Pd2": "5 Ge (1 at 2.52 and 4 at 2.54 Å) and 4 La at 3.30 Å", "Ge1 and Ge2": "4 Pd at 2.54 Å, 4 Ge at 3.07 Å and 4 La at 3.32 Å", "Ge3": "3 Pd at 2.52 Å, 2 Rh at 2.52 Å and 4 La at 3.34 Å [1 more La at 3.86 Å]"}, "lowest_mixture_of_other_formulas": [{"formula": "LaPd2Ge2", "space_group": "I4/mmm", "share_of_atoms": 0.75, "formation_energy_eV_per_atom": -0.886, "structure_is_from": "the Materials Project"}, {"formula": "LaRh2Ge2", "space_group": "I4/mmm", "share_of_atoms": 0.25, "formation_energy_eV_per_atom": -0.967, "structure_is_from": "the Materials Project"}], "energy_above_that_mixture_meV_per_atom": 21}, "notes_on_the_results": {"notes": ["No lower state came from starting with parallel or opposed spins."]}, "run_times": {"relaxation_and_ground_state": ["The learned potential PET-MAD, first guess at the structure, which DFT may not use (10 atoms): 10 s on 4 vCPUs (Intel Xeon).", "r²SCAN single point, 9 runs (10 atoms): from 12 s (196 k-points, light settings) to 34 s (486 k-points) on 4 vCPUs (AMD EPYC), summing to 3.4 min.", "r²SCAN single point, 3 runs (20 atoms, spin-polarised, light settings): from 23 s (100 k-points) to 47 s (128 k-points) on 16 vCPUs (AMD EPYC), summing to 95 s.", "r²SCAN relaxation (10 atoms, 196 k-points, 5 steps): 32 s on 4 vCPUs (AMD EPYC).", "r²SCAN single point with band energies (10 atoms, 256 k-points, bands at 126 k-points): 15 s on 16 vCPUs (AMD EPYC).", "Together these used 46 vCPU-minutes."]}}